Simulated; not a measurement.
{"formula": "LaMnNi3Al", "space_group": "P-6m2", "property": "relaxed structure and formation energy", "method": {"name": "r²SCAN", "program": "dft", "known_error": "On magnetic metals in our tests, it missed measured formation enthalpies by 0.08 eV per atom and volumes by 2% on average. Its competing phases and elements may have used any of our builds. Put on one zero, their energies agreed within 0.13 meV per atom in nine of ten, but about one magnetic run in fifty ended in another state."}, "notes": ["A learned potential took the relaxation's first steps, and DFT finished it. No distortion of lower symmetry was looked for, except any that an order of spins or orbitals brings, so the crystal may be unstable against one.", "The hull is built from a list of measured and predicted phases of these elements, in the same method. Most of those were relaxed by a learned potential and then loosely by DFT, which in a few left the potential's cell as it was.", "In our tests the cohesive energies of 22 transition metals missed by 0.4 eV per atom on average, and a compound carries its elements' errors in proportion.", "The states at the Fermi level are averaged over about 0.1 eV.", "Our list of phases has no other structure of this formula, so none was compared.", "The relaxed crystal is itself among the listed phases, one from the Materials Project.", "r²SCAN can give a metal moments that are too large, or that the real one lacks, and can choose the wrong order."], "values": {"formation_energy_eV_per_atom": -0.373, "energy_above_hull_meV_per_atom": 58, "cohesive_energy_eV_per_atom": 4.49, "band_gap_eV": 0.0, "states_at_fermi_level_per_eV_per_atom": 0.55, "unenhanced_sommerfeld_coefficient_mJ_per_K2_per_mol_of_atoms": 1.29, "density_g_per_cm3": 7.03, "volume_Å3_per_atom": 15.62, "magnetic_order": "ferromagnetic", "kind_of_order_is_decided_in_this_method": true, "net_moment_μB_per_formula_unit": 4.1, "dimensions_of_bonding": 3, "is_polar": false, "nearest_neighbours_Å": {"Ni–Al": 2.46, "Mn–Ni": 2.47, "La–Al": 3.06}, "neighbours": {"La": "3 Al at 3.06 Å, 3 Mn at 3.06 Å, 12 Ni at 3.28 Å and 2 La at 3.86 Å", "Mn": "6 Ni at 2.47 Å, 3 La at 3.06 Å and 3 Al at 3.06 Å", "Ni": "2 Al at 2.46 Å, 2 Mn at 2.47 Å, 4 Ni (2 at 2.63 and 2 at 2.66 Å) and 4 La at 3.28 Å [icosahedron]", "Al": "6 Ni at 2.46 Å, 3 La at 3.06 Å and 3 Mn at 3.06 Å"}, "shortest_distances_of_other_pairs_Å": {"Mn–Mn": 3.86, "Al–Al": 3.86}, "lowest_mixture_of_other_formulas": [{"formula": "LaNi2Al", "space_group": "R-3m", "share_of_atoms": 0.667, "formation_energy_eV_per_atom": -0.5, "structure_is_from": "Alexandria"}, {"formula": "MnNi", "space_group": "Pm-3m", "share_of_atoms": 0.333, "formation_energy_eV_per_atom": -0.292, "structure_is_from": "the Materials Project"}], "energy_above_that_mixture_meV_per_atom": 58}, "structure": {"cell": {"a": 5.295, "c": 3.86}, "sites": [["La", "1a", 0, 0, 0], ["Mn", "1c", "1/3", "2/3", 0], ["Ni", "3k", 0.5009, 0.4991, 0.5], ["Al", "1e", "2/3", "1/3", 0]], "relaxed_in": "r²SCAN", "before_relaxation": {"source": "a calculated one from the Materials Project", "space_group": "P-6m2", "cell": {"a": 5.235, "c": 3.927}, "sites": [["La", "1a", 0, 0, 0], ["Mn", "1c", "1/3", "2/3", 0], ["Ni", "3k", 0.4995, 0.5005, 0.5], ["Al", "1e", "2/3", "1/3", 0]]}}, "notes_on_the_results": {"notes": ["The formation energy is relative to double hcp La, antiferromagnetic δ-Mn (lower in r²SCAN than its usual form), ferromagnetic fcc Ni and fcc Al."]}, "run_times": {"relaxation_and_ground_state": ["The learned potential PET-OMat, first guess at the structure, which DFT may not use (6 atoms): 9 s on 4 vCPUs (Intel Xeon).", "r²SCAN single point, 7 runs (spin-polarised): from 9 s (6 atoms, 150 k-points) to 35 s (6 atoms, 1,872 k-points) on 4 vCPUs (AMD EPYC), summing to 2.5 min.", "r²SCAN single point, 5 runs (spin-polarised): from 13 s (12 atoms, 320 k-points, light settings) to 2.0 min (24 atoms, 468 k-points) on 16 vCPUs (AMD EPYC), summing to 3.4 min.", "r²SCAN relaxation (6 atoms, 490 k-points, spin-polarised, 5 steps): 31 s on 4 vCPUs (AMD EPYC).", "r²SCAN relaxation, 3 runs (spin-polarised): from 20 s (12 atoms, 210 k-points, 5 steps) to 47 s (24 atoms, 120 k-points, 4 steps) on 16 vCPUs (AMD EPYC), summing to 97 s.", "r²SCAN single point with band energies (6 atoms, 1,872 k-points, bands at 202 k-points, spin-polarised): 21 s on 16 vCPUs (AMD EPYC).", "Together these used 98 vCPU-minutes."]}}